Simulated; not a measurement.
{"formula": "Nb2CTeS", "space_group": "P3m1", "property": "phonon-limited electrical resistivity", "method": {"name": "Harmonic phonons and their coupling to the electrons by linear response in r²SCAN, without spin–orbit coupling, and then the Boltzmann equation, whose result our own script scales to the converged plasma energy", "program": "dft", "known_error": "In our tests it gave 0.35 to 1.6 times the measured resistivities of 37 compounds, and typically 0.85 times."}, "notes": ["Te and S are ordered here on sites with like surroundings, over which a real sample may mix them at random. The resistivity is the ordered model's. Scattering by disorder is left out, and can far outweigh the phonons', so the disordered alloy's may be many times higher.", "The mesh of phonons stands for a supercell 15 Å wide. The electrons' smearing of 0.4 eV, with which the phonons were calculated, can hide a weak charge-density wave. For the sums over the Fermi surface, the phonons and their coupling were interpolated onto a much denser mesh.", "The resistivity that is given without an axis is the inverse of the conductivity's mean over directions, the mean free path is a mean too, and the plasma energy a root mean square.", "In our tests on 20 superconductors, λ in r²SCAN was typically 1.5 times the value inferred from experiment."], "caution": "Some of these results are doubtful; see the notes after them.", "structure": {"cell": {"a": 3.339, "c": 9.181}, "sites": [["Nb", "1a", 0, 0, 0], ["Nb", "1b", "1/3", "2/3", 0.2499], ["C", "1c", "2/3", "1/3", 0.1303], ["Te", "1a", 0, 0, 0.4785], ["S", "1b", "1/3", "2/3", 0.8269]], "relaxed_in": "r²SCAN+rVV10", "starting_structure": "a calculated one from the Open Quantum Materials Database"}, "values": {"resistivity_300K_microohm_cm": 140, "resistivity_by_axis_300K_microohm_cm": {"a": 96, "c": 1700}, "resistivity_rise_300K_percent_per_K": 0.38, "resistivity_77K_microohm_cm": 19, "resistivity_of_8nm_wire_along_best_of_three_axes_300K_microohm_cm": 130, "current_weighted_mean_free_path_300K_nm": 4.1, "drude_lifetime_300K_fs": 9.6, "electronic_thermal_conductivity_by_wiedemann_franz_300K_W_per_m_K": 5.2, "plasma_energy_eV": 1.9, "plasma_energy_by_axis_eV": {"a": 2.3, "c": 0.56}, "root_mean_square_fermi_speed_1e6_m_per_s": 0.31, "states_of_both_spins_at_fermi_level_per_eV_per_atom": 0.27, "electron_phonon_coupling_lambda": 0.47, "transport_electron_phonon_coupling": 0.5, "phonon_energy_below_which_half_of_the_transport_coupling_lies_meV": 18, "phonon_energy_below_which_half_of_the_resistivity_at_77K_lies_meV": 17}, "ground_state": {"method": "r²SCAN+rVV10", "program": "dft", "energy_above_hull_meV_per_atom": 5, "magnetic_order": "none"}, "notes_on_the_results": {"notes": ["The ground state is a semimetal, whose bands overlap by under 0.5 eV, so the values depend strongly on where the functional puts the bands' edges. Two such crystals that we compared with measurements got only about a third of their measured resistivities.", "The values aren't for the structure given, but for the one to which it relaxes again in r²SCAN without dispersion forces, where its volume is 3.0% larger.", "The density of states is averaged over much less than 0.1 eV, and a mean over that range differs from it.", "In μΩ cm, the resistivity is 1207 times the transport coupling, λ_tr, over the square of the plasma energy in eV, times 0.93 for how fully 300 K excites the phonons, and times 0.90 for the rest: the current favours the states that scatter least, and the bands change within kT of the Fermi level. The rise with temperature and the value at 77 K are by Ziman's formula, which at 77 K lay 10 to 80% above the full Boltzmann equation in our tests.", "The wire is a square one along a, the best of three directions at right angles, whose walls scatter every electron diffusely. Wires in other directions may differ: in our two tests on cubic metals, they gave up to 7% more in NiAl, and about twice as much in ReO₃.", "The mean free path isn't scaled to the converged plasma energy, and its convergence with the mesh for the Fermi surface wasn't checked. With an eighth of the points on the mesh for the Fermi surface, the resistivity comes out within 1%, and the wire's differs by 1%. The full mesh's density of states is within 3% of the converged one. The phonons' own mesh wasn't refined. At q = (0, 0, 0.5) and q = (0.5, 0, 0.5) in the reciprocal axes of the cell that is given, where a distortion would double the primitive cell, the phonons are merely interpolated, so an instability there could be missed."]}, "run_times": {"this_property": ["r²SCAN single point (5 atoms, 144 k-points): 6 s on 4 vCPUs (Intel Xeon).", "r²SCAN relaxation (5 atoms, 484 k-points, 7 steps): 21 s on 4 vCPUs (Intel Xeon).", "r²SCAN relaxation (5 atoms, 1,125 k-points, 4 steps): 12 s on 16 vCPUs (Intel Xeon).", "r²SCAN DFPT electron–phonon coupling with its ground state, Boltzmann resistivity and Eliashberg equations (5 atoms, 288 k-points, 36-point q-mesh, 7,776-point fine k- and q-mesh): 28 min on 60 vCPUs (Intel Xeon).", "Together these used 28 vCPU-hours."]}}